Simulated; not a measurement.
{"formula": "La4Si2O7S3", "space_group": "I4_1/amd", "property": "point defect", "of": {"defect": "O vacancy", "site": ["O", "16h", 0, 0.0264, 0.1742]}, "method": {"name": "DD-RSH-CAM supercell at one k-point, with the atoms held where r²SCAN left them after a search in PBEsol, and corrected for its size", "program": "VASP 6.6.1, with our DFT code for the band gap and the permittivities, and pydefect 0.10.1 for the correction", "known_error": "Seven anion vacancies' levels were 0.2 eV from measured ones on average."}, "notes": ["Only the nearest neighbours are listed, so longer bonds may be left out.", "In our tests on nine oxides of Zn, Cd or main-group metals, DD-RSH-CAM's gap was always wider than the measured one, by 0.7 eV on average. So this gap may be too wide, and levels may lie nearer one edge or both than is given.", "The remaining notes are on the crystal's structure and ground state.", "The gap in r²SCAN is typically 20 to 30% too narrow, by our tests."], "caution": "Some of these results are doubtful; see the notes after them.", "structure": {"origin_choice": 2, "cell": {"a": 12.159, "c": 14.443}, "sites": [["La", "16g", 0.1709, 0.4209, 0.875], ["La", "16h", 0, 0.0124, 0.3424], ["Si", "16h", 0, 0.1266, 0.0977], ["O", "8e", 0, 0.25, 0.1435], ["O", "16h", 0, 0.0264, 0.1742], ["O", "32i", 0.1164, 0.11, 0.044], ["S", "4a", 0, 0.75, 0.125], ["S", "4b", 0, 0.25, 0.375], ["S", "16f", 0.3506, 0, 0]], "relaxed_in": "r²SCAN", "starting_structure": "a measured one from the Crystallography Open Database"}, "values": {"host_band_gap_eV": 4.43, "stable_charges": [2, 0], "further_charges_may_be_stable": true, "transition_levels": [{"charges": "+2/0", "above_valence_band_eV": 2.48, "below_conduction_band_eV": 1.95}]}, "ground_state": {"method": "r²SCAN", "program": "our DFT code", "energy_above_hull_meV_per_atom": 0, "magnetic_order": "none"}, "notes_on_the_results": {"notes": ["Charges from +2 to 0 were calculated, in a supercell of 64 atoms whose images lie 11.2 Å apart. There, at one mean-value k-point, away from Γ, VASP relaxed eight defect structures with PBEsol, and then, with r²SCAN, the best at each charge that the defect held. A relaxation stops, often at its first step in the second functional, once it is predicted to gain under 4 meV more in the first or 8 meV in the second, and that gain is counted. One that runs out of steps may have up to 50 meV left. The size correction (after Kumagai and Oba) uses a static permittivity of 17.3 to 18.4 by axis. Of three sites it is on the one that is lowest at a charge of +2, by 0.24 and 2.91 eV in PBEsol. Its other charges were started only there, and on another site its levels may differ.", "VASP then ran DD-RSH-CAM on three of the defect's structures and on the perfect cell, with the atoms held. Those are the states that were stable in r²SCAN or might become so, and the hybrid hasn't tested any other charge. The valence-band top is the perfect cell's highest level, moved by r²SCAN's step from its k-point to the true top, and the gap of 4.4 eV is DD-RSH-CAM's by our DFT code. DD-RSH-CAM's share of exact exchange falls from 100% at short range to 21% at long range, which is the inverse of the crystal's electronic permittivity, and is half way between at 0.4 Å.", "As the Fermi level rises through the gap, the defect's charge goes from +2 to 0. (+2/0) lies 2.48 eV above the valence-band top and 1.95 eV below the conduction-band bottom. It takes more than one electron at once (negative U), and there the charge +1 lies 0.27 eV higher. No negative state was found to be stable in the gap.", "Counting from the valence-band top, the study from r²SCAN's energies, in HSE06's gap of 3.7 eV, has (+2/0) at 1.91 eV. That puts (+2/0) 1.84 eV below HSE06's conduction-band bottom.", "At a charge of +2, one Si atom nearby moves 1.0 Å away from the site, and then has 3 O at 1.61 to 1.65 Å and 1 S at 2.16 Å. At a charge of 0, its nearest Si (at first 1.65 Å away) moves about 0.2 Å inwards.", "Much of the conduction-band bottom lies on La, whose 4f levels r²SCAN misplaces, so the defect's levels are less sure than usual. No run was made at a negative charge, since the search stops where PBEsol shows no level of the defect's own for more electrons, so such a state isn't ruled out."]}, "run_times": {"this_property": ["Our DFT code, r²SCAN DFPT permittivity and Born charges with their ground state (64 atoms, 16 k-points, further k-points of its own for the field's response): 81 s on 16 vCPUs (AMD EPYC).", "Our DFT code, RPA@r²SCAN dielectric matrix at one q-point with its ground state (64 atoms, 1 k-point, 4,454 empty bands, 100 eV screening cutoff): 14 min on 16 vCPUs (Intel Xeon).", "Our DFT code, DD-RSH-CAM single point (64 atoms, 2×2×2 k-mesh): 6.0 min on 32 vCPUs (Intel Xeon).", "Our DFT code, DD-RSH-CAM's screened stand-in single point with band energies (64 atoms, 2×2×2 k-mesh, bands at 1 k-point): 9.5 min on 32 vCPUs (Intel Xeon).", "Our DFT code, r²SCAN single point (64 atoms, 2×2×2 k-mesh): 18 s on 4 vCPUs (AMD EPYC 9R45).", "Our DFT code, HSE06 single point with band energies (64 atoms, 2×2×2 k-mesh, bands at 1 k-point): 7.5 min on 32 vCPUs (Intel Xeon).", "Our DFT code, r²SCAN single point with band energies (64 atoms, 16 k-points, bands at 4 k-points): 15 s on 16 vCPUs (Intel Xeon).", "Our DFT code, r²SCAN DFPT Γ-point phonons, permittivity and Born charges with their ground state (64 atoms, 16 k-points, further k-points of its own for the field's response): 5.3 min on 16 vCPUs (AMD EPYC).", "pydefect, finite-size charge corrections, 10 runs: 2 to 3 s each on 4 vCPUs, summing to 25 s.", "Its runs, timed or not, include those on the perfect crystal, and the semilocal search for the defect's structures."]}}